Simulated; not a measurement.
{"formula": "Ga2AsP", "space_group": "I-42d", "property": "self-trapping of a carrier as a small polaron", "of": {"carrier": "hole"}, "method": {"name": "r²SCAN supercell at one k-point, searched from several distortions in PBEsol, with the carrier's self-interaction avoided by taking its energy from an orbital of the distorted, neutral cell and its forces from a run with a twentieth of it", "program": "VASP 6.6.1, with our DFT code for the permittivities", "known_error": "In 34 cases in oxides and halides, of which only three were free holes, it agreed with measurement on whether a carrier traps itself."}, "notes": ["A starting distortion around a single atom was calculated for Ga, As and P.", "The remaining notes are on the crystal's structure and ground state.", "The gap in r²SCAN is typically 20 to 30% too narrow, by our tests."], "values": {"trapping_energy_eV": 0.0}, "structure": {"cell": {"a": 5.558, "c": 11.104}, "sites": [["Ga", "8d", 0.2621, 0.25, 0.125], ["As", "4a", 0, 0, 0], ["P", "4b", 0, 0, 0.5]], "relaxed_in": "r²SCAN", "starting_structure": "a calculated one from the Alexandria database"}, "ground_state": {"method": "r²SCAN", "program": "our DFT code", "energy_above_hull_meV_per_atom": 3, "magnetic_order": "none"}, "notes_on_the_results": {"notes": ["The supercell has 48 atoms, and its images lie 10.4 Å apart. In that cell, at one mean-value k-point, away from Γ, VASP relaxed four starting distortions with PBEsol, in which none bound the hole, and then the likeliest of them with r²SCAN. In r²SCAN, at that k-point, the undistorted cell's highest filled orbital is 39% on As, 33% on P and 29% on Ga, counting only what lies within spheres about the atoms.", "No self-trapped hole was found. From the likeliest starting structure it spread too far to count as localised in both functionals, even when the forces that it exerts on the atoms were artificially increased. So the trapping energy is given as 0. A large polaron, wider than the cell, isn't ruled out.", "The remaining notes are on the crystal's structure and ground state.", "An estimate puts this formula's other structure higher. It rests on a stored DFT result in our DFT code's r²SCAN+rVV10, shifted by a fit to the scale of our DFT code's r²SCAN. Only the shift depends on a structure that a learned potential relaxed."]}, "run_times": {"this_property": ["Our DFT code, r²SCAN single point (8 atoms, 75 k-points): 8 s on 4 vCPUs (Intel Xeon).", "Our DFT code, r²SCAN DFPT Γ-point phonons, permittivity and Born charges with their ground state (8 atoms, 5×5×5 k-mesh, 8×8×8 k-mesh for the density and further k-points of its own for the field's response): 42 s on 16 vCPUs (AMD EPYC)."]}}